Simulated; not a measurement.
{"formula": "Sc2PdCu", "space_group": "Fm-3m", "property": "plasma frequency and Fermi velocity", "method": {"name": "r²SCAN", "program": "The DFT code and BoltzTraP2 26.3.1", "known_error": "In our tests on 28 metals, its plasma frequencies missed the measured ones by 13% in the median and were mostly too high, most of all in the magnets Fe and FeSn, at 1.7 and 2.6 times the measured."}, "notes": ["BoltzTraP2 interpolated the bands from 256 irreducible k-points. The sums over the Fermi surface are at 300 K, without spin–orbit coupling. The plasma frequency is Drude's, unscreened. All electrons are taken to have one mean free path λ, which isn't calculated. Correlations that make electrons heavier are left out."], "structure": {"cell": {"a": 6.538}, "sites": [["Sc", "8c", 0.25, 0.25, 0.25], ["Pd", "4a", 0, 0, 0], ["Cu", "4b", 0.5, 0.5, 0.5]], "relaxed_in": "r²SCAN", "starting_structure": "a calculated one from the Alexandria database"}, "values": {"plasma_frequency_eV": 5.9, "rms_fermi_velocity_1e5_m_per_s": 5.89, "resistivity_times_mean_free_path_1e-16_ohm_m2": 8.51}, "ground_state": {"method": "r²SCAN", "program": "dft", "energy_above_hull_meV_per_atom": 4, "magnetic_order": "none"}, "notes_on_the_results": {"notes": ["On their own k-mesh, these sums have 0.67 states per eV and atom at the Fermi level."]}, "run_times": {"this_property": ["r²SCAN single point with band energies, 5 runs (4 atoms, 9×9×9 k-mesh): from 8 s (bands at 45 k-points) to 11 s (bands at 320 k-points) on 4 vCPUs (AMD EPYC), summing to 47 s.", "BoltzTraP2, band interpolation and Boltzmann transport, 3 runs (4 atoms, 4 bands): from 10 s (256 irreducible k-points) to 12 s (45 irreducible k-points) on 4 vCPUs (AMD EPYC), summing to 33 s.", "Together these used 5.3 vCPU-minutes."]}}